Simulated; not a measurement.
{"formula": "CsNdP4O12", "space_group": "P2_1", "property": "Bader charges", "method": {"name": "r²SCAN, with Bader's analysis of the density", "program": "our DFT code", "known_error": "In our tests on ten compounds of lanthanides with 4f in the core, our DFT code's charge on the lanthanide was 0.03 to 0.08 e higher than VASP's, and no other element's differed by more."}, "notes": ["Sites are numbered by element in the order of the structure's list, and are given only where an element's atoms differ by 0.05 e or more.", "A Bader charge is not an oxidation state: in a salt it's usually smaller, and in an alloy it also counts how the atoms share the space.", "Our own script averages the atoms' charges, and gives any maximum of the density on a bond between two like atoms of a non-metal or metalloid to those atoms.", "The remaining notes are on the crystal's structure and ground state.", "A real form can lie above another if it is made at high pressure or temperature. DFT can also misrank two forms, as r²SCAN puts rutile above anatase, and hcp Co above bcc.", "Nd is calculated as trivalent, with its 4f electrons held in the core, so their moment and levels are left out. Its PAW file is pslibrary's, regenerated with an added f projector that was set by agreement with VASP.", "The gap in r²SCAN is usually too narrow, but the 4f levels that are left out, above all Pr's and Tb's, can really lie inside a wide gap, and make the real one narrower still."], "structure": {"cell": {"a": 7.165, "b": 9.234, "c": 8.832, "beta": 99.6}, "sites": [["Cs", "2a", 0.1704, 0.0002, 0.1759], ["Nd", "2a", 0.2989, 0.1646, 0.6973], ["P", "2a", 0.1453, 0.5369, 0.5427], ["P", "2a", 0.1927, 0.5919, 0.2267], ["P", "2a", 0.4164, 0.3915, 0.0699], ["P", "2a", 0.4405, 0.773, 0.6256], ["O", "2a", 0.0091, 0.1369, 0.8164], ["O", "2a", 0.0405, 0.1116, 0.4918], ["O", "2a", 0.1579, 0.4004, 0.632], ["O", "2a", 0.225, 0.4653, 0.1099], ["O", "2a", 0.2247, 0.5054, 0.3867], ["O", "2a", 0.2919, 0.6467, 0.6386], ["O", "2a", 0.3455, 0.702, 0.2335], ["O", "2a", 0.3466, 0.9157, 0.5937], ["O", "2a", 0.36, 0.3194, 0.9204], ["O", "2a", 0.4244, 0.9972, 0.9087], ["O", "2a", 0.4216, 0.2198, 0.4696], ["O", "2a", 0.4532, 0.2671, 0.198]], "relaxed_in": "r²SCAN", "starting_structure": "a calculated one from the Materials Project"}, "values": {"mean_charges_e": {"Cs": 0.93, "Nd": 2.43, "P": 3.87, "O": -1.57}, "charges_of_unlike_sites_e": {"O1": -1.56, "O2": -1.55, "O3": -1.55, "O4": -1.61, "O5": -1.61, "O6": -1.62, "O7": -1.56, "O8": -1.55, "O9": -1.54, "O10": -1.55, "O11": -1.55, "O12": -1.61}, "mean_basin_volumes_Å3": {"Cs": 37.7, "Nd": 16.1, "P": 2.9, "O": 16.9}}, "ground_state": {"method": "r²SCAN", "program": "our DFT code", "energy_above_hull_meV_per_atom": 7, "magnetic_order_without_4f_moments": "none"}, "notes_on_the_results": {"notes": ["The basins leave out 7% of the cell, where the density is under 0.001 electrons per bohr³.", "The remaining notes are on the crystal's structure and ground state.", "The crystal lies 7 meV per atom above another structure of this formula, a measured one (COD 1541197) in space group P2_1/c."]}, "run_times": {"this_property": ["Our DFT code, r²SCAN single point with Bader charges (36 atoms, 72 k-points): 48 s on 16 vCPUs (AMD EPYC)."]}}